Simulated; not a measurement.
{"step": "cyclo[CH(SiI)CHCHCHCH]* → cyclo[CH(Si)CHCHCHCH]* + I*", "face": "C54-TiSi₂(111)", "about": "Part of a network of reactions for the thermal atomic layer deposition of TiSi2 on itself. The slab was cut from the crystal at rev-vdW-DF2's lattice (a = 4.805, b = 8.267, c = 8.541 Å), and is 6.9 Å thick, with its lowest 42% of atoms held and Si outermost. In rev-vdW-DF2 it had the lowest surface energy of 26 endings of 9 low-index faces that aren't polar, each in its smallest cell, at chemical potentials midway between those of the film's equilibria with its two neighbouring solids. In rev-vdW-DF2's tests of this slab with Cl, CO and an adatom, a finer k-mesh than the energies' moved an energy of adsorption by up to 0.01 eV (1.1%), a wider cell (where the site was the same) by 0.006 eV (0.5%), and more held layers by 0.04 eV (3.5%), where the percentages are of those energies' mean size. The film is taken to be this form of the crystal, though it may grow in another, or be amorphous.", "method": "Plane-wave PAW DFT in our DFT code. rev-vdW-DF2 made the structures and vibrations, from starts that learned potentials proposed, and r²SCAN+rVV10, optB88-vdW and RPBE are single points on those structures. optB88-vdW is close kin to rev-vdW-DF2, so their agreement shows little, and RPBE has no dispersion, so it binds large fragments too weakly. A star marks what is adsorbed. Each fragment is alone in its cell on a clean face, where a film that grows is crowded and rough. Energies are electronic, with no zero-point energy unless they say so. The slab is Ti24Si48, with its lowest 30 atoms held, in a cell of 1.36 nm² by 25 Å, with a dipole correction. Its k-mesh is 2×2 shifted for structures and 3×3 for energies, which are extrapolated from a Gaussian smearing of 0.2 eV. Each energy had a search for lower electronic states. rev-vdW-DF2's also tested for a magnet, and the other methods have spin only where it found one. Wavenumbers are with the slab held still, so by the reduced mass the stretch of a bond to one of its atoms is too low, by up to about half where that atom is much the lighter. Reactants and products are each at their lowest found, and apart, from runs that aren't among those timed here. Atoms count as bonded within 1.22 times the sum of their covalent radii plus 0.1 Å, and hollows of different stacking aren't told apart.", "search": "The learned potential PET-MAD began 18 scans and 40 guesses with the bonds half made, and refined the lowest, which it also tried at 24 other places. Another learned potential climbed from 32 copies of the lowest tops. DFT tried 3 of the lowest paths, and a lower one may exist. Moves between sites and conformers are taken to be faster than the step. One calculator jumped between all these structures, which is the likely cause of any warning on its trajectory's energy.", "known_errors": ["Against 15 barriers of small molecules on Ru, Rh, Ir and NiAl, derived from measurements (three are those of functionals that match molecular beams, one of them RPBE), the mean absolute error was 0.41 eV (46% of the mean size) in rev-vdW-DF2, 0.50 (55%) in r²SCAN+rVV10, 0.35 (39%) in optB88-vdW and 0.16 (18%) in RPBE. On average rev-vdW-DF2 put the 7 from the gas 0.56 eV (77%) too low, the 5 splittings on the surface 0.29 eV (31%) too low and the 3 recombinations 0.28 eV (22%) too high. In rev-vdW-DF2, 29 differences between them of over 0.2 eV (0.87 on average) were 58% off, and 86% had the right sign. So rev-vdW-DF2 missed our pass mark (0.2 eV and 25%, with differences under 50% off and 85% right in sign). RPBE met it. Trends between faces are barely tested. No measured case had a halogen, a precursor or a large ligand, or was on Mo or a silicide.", "A random 162 steps were searched again on PET-MAD alone, about three times as hard and from another seed. In rev-vdW-DF2 its top was over 0.1 eV lower (about 14% of a typical barrier) in 24, and that much higher in 11. Only 10 of the lower ones were converged saddles that lead to the products, and those were at most 0.5 eV lower.", "As a test of the program alone, VASP made r²SCAN+rVV10 single points on the same structures for 1099 steps of smaller fragments without spin. Its barriers differed from our DFT code's by a mean 0.004 eV (0.6% of their mean size), and by at most 0.03."], "outcome": "On the lowest proposed path DFT found no saddle, and its start relaxed straight to the products. The top is no stationary point: DFT relaxed it with its reacting coordinates held where PET-MAD's path was highest, and with springs on any other bond within the adsorbate that was about to part.", "top_above_the_reactants_eV": {"r²SCAN+rVV10": 0.25, "optB88-vdW": 0.33, "RPBE": 0.65}, "reaction_energy_eV": {"rev-vdW-DF2": -0.18, "r²SCAN+rVV10": -0.15, "optB88-vdW": -0.07, "RPBE": 0.07, "range": "0.25 eV, 213% of their mean size (0.11 eV without RPBE)", "signs": "differ, but only by RPBE's"}, "rates": {"about": "By transition-state theory, at kT/h over the highest in free energy of the top and the two sides, with no tunnelling, diffusion or count of equivalent paths. Where two fragments meet, a constant is per site, and is to be multiplied by both coverages. The adsorbate's atoms vibrate harmonically on a rigid slab, with imaginary modes and those under 50 cm⁻¹ raised to that, which understates the entropy of what is loosely bound.", "°C": [200, 300, 400], "forward": {"rev-vdW-DF2_zero_point_change_to_the_top_eV": -0.01, "rev-vdW-DF2_prefactor_over_the_top_at_300_°C_per_s": "4.3e+10", "log10_rate_constant_per_s": {"rev-vdW-DF2": [8.6, 8.9, 9.1], "r²SCAN+rVV10": [8.0, 8.5, 8.7], "optB88-vdW": [7.3, 7.8, 8.2], "RPBE": [3.8, 4.9, 5.8], "range": [4.8, 4.0, 3.3], "range_without_RPBE": [1.3, 1.1, 0.9]}}, "backward": {"rev-vdW-DF2_zero_point_change_to_the_top_eV": 0.0, "rev-vdW-DF2_prefactor_over_the_top_at_300_°C_per_s": "1.3e+12", "log10_rate_constant_per_s": {"rev-vdW-DF2": [8.0, 8.8, 9.3], "r²SCAN+rVV10": [7.8, 8.6, 9.1], "optB88-vdW": [7.9, 8.6, 9.2], "RPBE": [6.0, 7.0, 7.8], "range": [2.0, 1.8, 1.5], "range_without_RPBE": [0.2, 0.2, 0.2]}}}, "in_rev-vdW-DF2": {"apart": {"cyclo[CH(SiI)CHCHCHCH]*": "Si to 1 Si and 1 Ti", "I*": "I to 1 Si and 1 Ti", "cyclo[CH(Si)CHCHCHCH]*": "Si to 3 Si and 2 Ti; C to 1 Si (×2)"}, "along_the_path": {"top": {"eV_against_the_top_on_the_structures_mesh": 0.0, "parting_I1–Si2_Å": 2.72, "bonded": "I to 1 Si and 1 Ti; Si to 4 Si and 1 Ti; C to 1 Si (×2)"}, "after": {"eV_against_the_top_on_the_structures_mesh": -0.36, "parting_I1–Si2_Å": 4.57, "bonded": "I to 1 Si and 1 Ti; Si to 3 Si and 2 Ti; C to 1 Si (×2)"}}, "at_the_top": {"bonds_to_the_slab_Å": {"I1–Si(s)": [3.09], "I1–Ti(s)": [3.13], "Si2–Si(s)": [2.4, 2.64, 2.84, 2.85], "Si2–Ti(s)": [2.55], "C5–Si(s)": [2.0], "C11–Si(s)": [1.99]}, "own_bonds_Å": {"I1–Si2": 2.72, "Si2–C3": 1.93, "C3–C5": 1.53, "C5–C7": 1.5, "C7–C9": 1.35, "C3–C11": 1.56, "C9–C11": 1.5}, "bader_charge_e": -1.45, "bader_charges_e": {"I1": -0.42, "Si2": 0.6, "C3": -0.59, "C5": -0.51, "C7": -0.07, "C9": -0.07, "C11": -0.54}, "work_function_eV": {"clean": 4.68, "with_it": 4.35}, "d_band_centre_of_the_bonded_atoms_when_clean_eV": 1.08, "largest_move_of_a_slab_atom_Å": 0.47, "wavenumbers_cm-1": "45 64 78 120 144 182 186 234 268 314 368 463 599 655 728 751 767 856 901 911 958 991 1000 1004 1055 1079 1145 1206 1225 1300 1541 2924 2969 2986 3075 3099", "structure_Å": "I1 0.00 0.00 1.91; Si2 2.22 1.04 0.75; C3 2.29 2.40 2.12; H4 2.40 1.96 3.12; C5 3.41 3.40 1.79; H6 4.36 3.18 2.31; C7 2.80 4.73 2.14; H8 3.40 5.63 2.27; C9 1.46 4.64 2.24; H10 0.78 5.48 2.41; C11 0.98 3.24 2.02; H12 0.19 2.91 2.70; Ti(s) -0.99 0.97 -0.90; Si(s) 1.02 -0.59 -0.94; Ti(s) 1.97 1.80 -1.67; Si(s) 3.73 3.28 -0.18; Si(s) 3.44 -0.94 0.15; Si(s) 0.34 3.07 0.15"}}, "notes": ["Another path has a saddle in rev-vdW-DF2, at +0.17 eV from this top."], "run_times": ["a search for a fragment's poses with the learned potential PET-MAD (84 atoms): 843 s on 16 vCPUs (AMD EPYC).", "a search for a step's saddles with the learned potential PET-MAD (84 atoms): 587 s on 16 vCPUs (AMD EPYC).", "rev-vdW-DF2 search for a saddle and its ends in our DFT code, with the learned potential PET-MAD choosing the steps, 2 runs (84 atoms): 613 to 803 s each on 16 vCPUs (AMD EPYC).", "rev-vdW-DF2 relaxation of a slab in our DFT code (72 atoms): 25 s on 16 vCPUs (AMD EPYC).", "rev-vdW-DF2 single point on a slab in our DFT code, with a search for lower electronic states, 3 runs (72 to 84 atoms): 14 to 354 s each on 16 vCPUs (AMD EPYC).", "r²SCAN+rVV10 single point on a slab in our DFT code, with a search for lower electronic states, 2 runs (72 to 84 atoms): 85 to 194 s each on 16 vCPUs (AMD EPYC).", "optB88-vdW single point on a slab in our DFT code, with a search for lower electronic states, 2 runs (72 to 84 atoms): 27 to 52 s each on 16 vCPUs (AMD EPYC).", "RPBE single point on a slab in our DFT code, with a search for lower electronic states, 2 runs (72 to 84 atoms): 19 to 40 s each on 16 vCPUs (AMD EPYC).", "searches for saddles and their ends with a learned potential, and not DFT (84 atoms): 30 s on one shared H100.", "rev-vdW-DF2 force constants of an adsorbate by finite differences in our DFT code, 2 runs (84 atoms): 515 to 679 s each on 16 vCPUs (AMD EPYC)."]}